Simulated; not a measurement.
{"formula": "Rb2CO3", "space_group": "P2_1/c", "property": "relaxed structure and ground state", "method": {"name": "optB86b-vdW", "program": "VASP 6.6.1", "in_general": "The crystal is relaxed with density functional theory in VASP, a plane-wave PAW code, using optB86b-vdW, a nonlocal van der Waals functional, with spin. DFT starts from a learned potential's guess (PET-MAD or PET-OMat) where that lies near the starting structure, and from the starting structure too where the guess goes far. A few collinear magnetic orders are tried wherever a moment survives, and the relaxation keeps the starting symmetry unless such an order lowers it. All this is at 0 K, for perfectly ordered crystals, without zero-point energy, spin–orbit coupling or a Hubbard U. VASP gives the energies, forces and stresses, and our own optimiser moves the atoms and the cell, with the stress corrected for the finite cutoff."}, "values": {"volume_Å3_per_atom": 17.54, "density_g_per_cm3": 3.64, "formation_energy_eV_per_atom": -1.883, "band_gap_eV": 3.75, "least_direct_gap_eV": 3.75, "magnetic_order": "none"}, "structure": {"cell": {"a": 5.874, "b": 10.137, "c": 7.165, "beta": 99.28}, "sites": [["Rb", "4e", 0.2346, 0.232, 0.4692], ["Rb", "4e", 0.2601, 0.5818, 0.2962], ["C", "4e", 0.2545, 0.5825, 0.7472], ["O", "4e", 0.097, 0.6334, 0.8336], ["O", "4e", 0.2349, 0.0386, 0.1849], ["O", "4e", 0.4326, 0.6523, 0.7195]], "relaxed_in": "optB86b-vdW", "starting_structure": "a measured one from the Crystallography Open Database", "before_relaxation": {"space_group": "P2_1/c", "cell": {"a": 5.875, "b": 10.129, "c": 7.307, "beta": 97.29}, "sites": [["Rb", "4e", 0.2386, 0.2344, 0.4765], ["Rb", "4e", 0.2568, 0.5824, 0.2965], ["C", "4e", 0.2623, 0.5824, 0.7557], ["O", "4e", 0.1015, 0.6343, 0.8344], ["O", "4e", 0.2449, 0.0373, 0.1994], ["O", "4e", 0.4406, 0.6501, 0.7333]]}}, "measured": ["Measured at an unlisted temperature: a = 5.875 Å, b = 10.129 Å, c = 7.307 Å and β = 97.29° (Chemistry - A European Journal 11, 1119, 2005; COD 1536449). The relaxed volume is 2.4% smaller. In the measured cell, the relaxed fractional coordinates put every atom within 0.12 Å of its measured place."], "notes_on_the_results": {"notes": ["Relaxed Rb₂CO₃: space group P2_1/c, 24 atoms in the primitive cell, 17.54 Å³ per atom, 3.64 g/cm³", "Neighbours: Rb1 has 6 O at 2.77 to 3.00 Å [RbO₆ octahedron, angles 82 to 107°]. Rb2 has 9 O at 2.96 to 3.34 Å. C has 3 O at 1.30 Å. O1 has 1 C at 1.30 Å and 5 Rb at 2.77 to 3.34 Å. O2 has 1 C at 1.30 Å and 5 Rb at 2.79 to 3.07 Å. O3 has 1 C at 1.30 Å and 5 Rb at 2.81 to 3.12 Å. The shortest Rb–C distance is 3.24 Å and Rb–Rb 3.55 Å.", "DFT ends in this structure both from the starting structure and from a learned potential's guess.", "Formation energy: −1.883 eV per atom, from bcc Rb (space group Im-3m), graphite (space group P6_3/mmc) and O₂ molecules.", "Magnetism: no moments survive from a start with parallel spins.", "Band gap (optB86b-vdW): 3.75 eV, direct, at Γ. The valence bands are as high at the zone-boundary point k = (0, 0, 0.5), to within 0.01 eV. Here k is in the reciprocal axes of the conventional cell."]}, "run_times": {"this_calculation": ["VASP, optB86b-vdW single point, 3 runs (24 atoms): from 1.7 min (12 k-points, spin-polarised, light settings) to 10 min (48 k-points) on 32 vCPUs (AMD EPYC), summing to 15 min.", "The learned potential PET-OMat, finite-difference Hessian to precondition DFT's relaxation, 2 runs (24 atoms): 10 s each on 4 vCPUs (Intel Xeon).", "VASP, optB86b-vdW relaxation, 2 runs (24 atoms): 7.1 min (12 k-points, 6 steps) and 8.4 min (8 k-points, 7 steps) on 32 vCPUs (AMD EPYC).", "VASP, optB86b-vdW single point with band energies (24 atoms, 24 k-points, bands at 102 k-points): 5.0 min on 32 vCPUs (AMD EPYC).", "Together these used 19 vCPU-hours."]}}